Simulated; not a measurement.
{"formula": "NiFeO(PO4)", "space_group": "Pnma", "property": "magnetic ground state among collinear orders", "method": {"name": "r²SCAN+U (U = 2.4 eV on Ni and 2.5 eV on Fe)", "program": "dft", "known_error": "On oxides and halides with a U in our tests, it told rightly whether a magnet has a net moment or is an antiferromagnet in 158 of 184, missed measured ordered moments by 0.3 μB on average, and gave an order to 10 of 11 that really have none. Its competing phases and elements may have used one too. Put on one zero, their energies agreed within 0.13 meV per atom in nine of ten, but about one magnetic run in fifty ended in another state."}, "notes": ["The moments are spins alone, and a site's is that within a sphere whose radius is about 0.4 of its atom's shortest bond.", "A label such as O1 counts that element's sites, in the structure's order.", "In our tests on oxides, the gap in r²SCAN with a U missed measured ones by 0.5 eV on average, and was about as often too wide as too narrow."], "caution": "Some of these results are doubtful; see the notes after them.", "structure": {"cell": {"a": 7.203, "b": 6.402, "c": 7.507}, "sites": [["Ni", "4a", 0, 0, 0], ["Fe", "4c", 0.1426, 0.25, 0.2924], ["P", "4c", 0.3699, 0.25, 0.8567], ["O", "4c", 0.0421, 0.25, 0.5268], ["O", "4c", 0.1923, 0.25, 0.9725], ["O", "4c", 0.3976, 0.25, 0.3535], ["O", "8d", 0.1327, 0.5568, 0.235]], "relaxed_in": "r²SCAN+U (U = 2.4 eV on Ni and 2.5 eV on Fe)", "starting_structure": "a measured one from the Crystallography Open Database"}, "values": {"magnetic_order": "antiferromagnetic", "kind_of_order_is_decided_in_this_method": true, "net_moment_μB_per_formula_unit": 0.0, "site_moments_μB": {"Ni": [1.7, -1.7], "Fe": [3.9, -3.9], "O1": [0.09, -0.09], "O2": [0.06, -0.06], "O4": [0.09, -0.09]}, "list_of_orders": [{"order": "the ground state's order (spins opposed in none of the Fe–Ni pairs at 2.91 Å, none of the Ni–Ni pairs at 3.20 Å, all of the Fe–Ni pairs at 3.43 Å and all of the Fe–Fe pairs at 3.67 Å)", "energy_meV_per_magnetic_atom": -66}, {"order": "spins opposed in 1/4 of the Fe–Ni pairs at 2.91 Å, half of the Ni–Ni pairs at 3.20 Å, 3/4 of the Fe–Ni pairs at 3.43 Å and all of the Fe–Fe pairs at 3.67 Å", "energy_meV_per_magnetic_atom": -57}, {"order": "spins opposed in half of the Fe–Ni pairs at 2.91 Å, none of the Ni–Ni pairs at 3.20 Å, half of the Fe–Ni pairs at 3.43 Å and all of the Fe–Fe pairs at 3.67 Å", "energy_meV_per_magnetic_atom": -52}, {"order": "spins opposed in all of the Fe–Ni pairs at 2.91 Å, none of the Ni–Ni pairs at 3.20 Å, none of the Fe–Ni pairs at 3.43 Å and all of the Fe–Fe pairs at 3.67 Å", "energy_meV_per_magnetic_atom": -32}, {"order": "Fe opposed to Ni (spins opposed in all of the Fe–Ni pairs at 2.91 Å, none of the Ni–Ni pairs at 3.20 Å, all of the Fe–Ni pairs at 3.43 Å and none of the Fe–Fe pairs at 3.67 Å)", "energy_meV_per_magnetic_atom": -22}, {"order": "parallel spins", "energy_meV_per_magnetic_atom": 0}]}, "ground_state": {"method": "r²SCAN+U", "program": "dft", "energy_above_hull_meV_per_atom": 0}, "notes_on_the_results": {"notes": ["By their coarse meshes of k-points, the list's energies can be several meV off.", "Spins are parallel out to 3.20 Å, and opposed in all of the Fe–Ni pairs at 3.41 Å and in all of the Fe–Fe pairs at 3.66 Å. The spins form (100) layers 1.0 to 1.5 Å apart, three up and three down.", "This is the lowest state found from 38 collinear starts. The list's distances and energies, per Ni or Fe atom, are from rougher runs with fewer k-points, on the structure relaxed from parallel spins. With the two compared states relaxed and with the full k-points, this state lies 69 meV per Ni or Fe atom below parallel spins. The list leaves out further states, from −51 up."]}}